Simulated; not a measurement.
{"formula": "Zn2SeS", "space_group": "R3m", "property": "point defect", "of": {"defect": "Se on S's site"}, "method": {"name": "HSE06 supercell at one k-point, with the atoms held where r²SCAN left them after a search in PBEsol, and corrected for its size", "program": "VASP 6.6.1, with our DFT code for the band gap and the permittivities, and pydefect 0.10.1 for the correction", "known_error": "This sort of defect wasn't checked systematically, but donors' levels deeper than 0.1 eV were 0.3 eV from measured ones on average, and anion vacancies' 0.5 eV."}, "notes": ["Charges from +2 to −2 were calculated, in a supercell of 48 atoms whose images lie 10.3 Å apart. There, at one mean-value k-point, away from Γ, VASP relaxed 13 defect structures with PBEsol, and then, with r²SCAN, the best at each charge that the defect held. A relaxation stops, often at its first step in the second functional, once it is predicted to gain under 4 meV more in the first or 8 meV in the second, and that gain is counted. One that runs out of steps may have up to 50 meV left. The size correction (after Kumagai and Oba) uses a static permittivity of 9.0 to 9.1 by axis.", "VASP then ran HSE06 on one of the defect's structures and on the perfect cell, with the atoms held. Those are the states that were stable in r²SCAN or might become so, and the hybrid hasn't tested any other charge. The valence-band top is the perfect cell's highest level, moved by r²SCAN's step from its k-point to the true top, and the gap of 2.6 eV is HSE06's by our DFT code.", "An electron that might trap itself beside it wasn't sought. Only the nearest neighbours are listed, so longer bonds may be left out.", "The remaining notes are on the crystal's structure and ground state.", "The gap in r²SCAN is typically 20 to 30% too narrow, by our tests."], "caution": "Some of these results are doubtful; see the notes after them.", "values": {"host_band_gap_eV": 2.61, "stable_charges": [0], "transition_levels": []}, "structure": {"cell": {"a": 3.908, "c": 19.163}, "sites": [["Zn", "3a", 0, 0, 0], ["Zn", "3a", 0, 0, 0.4926], ["Se", "3a", 0, 0, 0.6207], ["S", "3a", 0, 0, 0.1216]], "relaxed_in": "r²SCAN", "starting_structure": "a calculated one from the Materials Project"}, "ground_state": {"method": "r²SCAN", "program": "our DFT code", "energy_above_hull_meV_per_atom": 13, "magnetic_order": "none"}, "notes_on_the_results": {"notes": ["The defect is neutral at every Fermi level, with no level found in the gap. No positive state was found to be stable in the gap. No negative state was found to be stable in the gap.", "Counting from the valence-band top, the study from r²SCAN's energies, in the same gap, has no level in the gap.", "At a charge of 0, it has 4 Zn at 2.43 to 2.46 Å, where S had 4 Zn at 2.33 to 2.37 Å.", "HSE06 often makes so wide a gap too narrow, by a few tenths of an eV or, in the widest, by over 2 eV, so levels may lie further from one edge or both than is given, and one just inside the true gap may be missed.", "Another form of this crystal is 3 meV per atom lower, so this one may be unstable to a distortion that this supercell can't hold."]}, "run_times": {"this_property": ["Our DFT code, r²SCAN single point (4 atoms, 108 k-points): 5 s on 4 vCPUs (AMD EPYC).", "Our DFT code, HSE06 single point (4 atoms, 108 k-points): 12 s on 16 vCPUs (AMD EPYC).", "Our DFT code, r²SCAN single point with band energies (4 atoms, 256 k-points, bands at 4 k-points): 6 s on 4 vCPUs (AMD EPYC).", "Our DFT code, r²SCAN DFPT Γ-point phonons, permittivity and Born charges with their ground state (4 atoms, 196 k-points, further k-points of its own for the field's response): 41 s on 4 vCPUs (AMD EPYC).", "pydefect, finite-size charge corrections, 12 runs: 2 to 3 s each on 4 vCPUs (AMD EPYC), summing to 28 s.", "Its runs, timed or not, include those on the perfect crystal, and the semilocal search for the defect's structures."]}}